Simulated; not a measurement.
{"formula": "Na3HfV2Se6", "space_group": "C2/m", "property": "effective masses", "method": {"name": "r²SCAN without spin–orbit coupling or phonons, as the bare bands' conductivity masses, averaged over each edge's carriers at 300 K", "program": "The DFT code and BoltzTraP2 26.3.1"}, "notes": ["A carrier's mass is the harmonic mean over directions.", "The distance to the next band is the least at one k-point, among the states within 0.1 eV of the edge.", "The masses are averaged over magnetic domains.", "The moments are held in their order, which a real crystal may have lost at 300 K. Another order, even of nearly the same energy, can halve or double a heavy mass.", "Values are capped at 50 mₑ. A heavier mass is only rough, and the interpolation's noise can make it far too light.", "The remaining notes are on the crystal's structure and ground state.", "r²SCAN can choose the wrong magnetic order, or give one to a crystal that really has none."], "caution": "Some of these results are doubtful; see the notes after them.", "values": {"electron_mass_mₑ": 41, "electron_masses_by_direction_mₑ": {"along b": 25, "at 2° from a": 37, "at 2° from the normal to the ab plane": "over 50"}, "electron_density_of_states_mass_mₑ": 17, "effective_density_of_conduction_states_at_300_K_per_cm3": 1.7e+21, "distance_to_the_next_conduction_band_of_its_spin_eV": 0.97, "hole_mass_mₑ": 2.7, "hole_masses_by_direction_mₑ": {"along b": 1.8, "at 9° from a": 2.3, "at 9° from the normal to the ab plane": 7.5}, "hole_density_of_states_mass_mₑ": 4.0, "effective_density_of_valence_states_at_300_K_per_cm3": 2e+20, "distance_to_the_next_valence_band_of_its_spin_eV": 0.0}, "structure": {"cell": {"a": 6.545, "b": 11.495, "c": 7.257, "beta": 107.71}, "sites": [["Na", "2a", 0, 0, 0], ["Na", "4g", 0, 0.3361, 0], ["Hf", "2d", 0, 0.5, 0.5], ["V", "4h", 0, 0.1721, 0.5], ["Se", "4i", 0.2311, 0, 0.7106], ["Se", "8j", 0.2422, 0.3323, 0.7167]], "relaxed_in": "r²SCAN", "starting_structure": "a calculated one from the Alexandria database"}, "ground_state": {"method": "r²SCAN", "program": "dft", "energy_above_hull_meV_per_atom": 0, "magnetic_order": "antiferromagnetic", "kind_of_order_is_decided_in_this_method": false}, "notes_on_the_results": {"notes": ["Electrons: 24.8 mₑ along b, 36.8 at 2° from a and 160 at 2° from the normal to the ab plane, with a harmonic mean of 40.7. Their density-of-states mass, with all bands and valleys, is 16.8 mₑ. At the edge's own wavevector, the next band of its spin lies 1.29 eV higher. Among the states within 0.1 eV of the edge, that vertical distance falls to about 0.97 eV.", "The gap of these bands, 0.43 eV, is well under HSE06's, 1.25, but HSE06 can overstate the gaps of such compounds, so either may be the nearer.", "The real crystal may be a metal, without these band edges.", "The magnetic cell is twice as large as the crystal's primitive cell. That folds the bands, so the next band can be the same one, brought from another wavevector.", "The remaining notes are on the crystal's structure and ground state.", "In its magnetic order, a distortion strains the crystal by up to 0.9% and shifts atoms by up to 0.10 Å, which is averaged out in the structure that is given.", "Without a U, the gap in r²SCAN of a compound with moments on an open d shell can be several times too narrow."], "on_the_method": {"known_error": "We have no test on magnets or on bands as narrow as its electrons', whose masses depend strongly on the functional, and whose real carriers often hop as small polarons."}}, "run_times": {"this_property": ["r²SCAN single point with band energies, 6 runs (24 atoms, 96 k-points, spin-polarised): from 65 s (bands at 1 k-point) to 7.5 min (bands at 320 k-points) on 16 vCPUs (Intel Xeon), summing to 24 min.", "BoltzTraP2, band interpolation and Boltzmann transport (24 atoms, 12 bands, 579 irreducible k-points): 9 s on 4 vCPUs (AMD EPYC).", "Together these used 6.5 vCPU-hours."]}}